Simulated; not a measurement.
{"film": "WSi2", "face": "tetragonal WSi₂(112)", "precursor": "WF6", "co_reactants": ["SiCl4", "H2"], "about": "A calculated cycle of thermal atomic layer deposition (ALD), in growth on one face of the film itself, so it says nothing of nucleation on another material. Its values are calculated, and use a measurement only where they say so. The precursor and the process may never have been tried, and volatility wasn't calculated. * marks an adsorbed species, (g) a gas and (s) a solid. Formulas show which atoms are joined, and no multiple bonds.", "caveat": "In rev-vdW-DF2's tests of this slab with Cl, CO and an adatom, a finer k-mesh than the energies' moved an energy of adsorption by up to 0.005 eV (0.3%), a wider cell (where the site was the same) by 0.04 eV (2.4%), and more held layers by 0.09 eV (5.5%), where the percentages are of those energies' mean size. Its outer atoms shift off their symmetric places, in patterns that lie within 0.02 eV a cell of one another. The film is taken to be this form of the crystal, though it may grow in another, or be amorphous.", "series": ["Thermal ALD on tetragonal WSi₂(112) with SiCl4 and then H2, in which the metal's precursor changes", "Thermal ALD on tetragonal WSi₂(112) from WF6, in which the co-reactant changes", "Thermal ALD from WF6 and SiCl4 and then H2, in which the film or its face changes"], "conditions": "WF6 at 10 Pa for 2 s, then SiCl4 at 100 Pa for 10 s, then H2 at 100 Pa for 10 s, each followed by 5 s in vacuum.", "method": {"slab": "The slab was cut from the crystal at rev-vdW-DF2's lattice (a = 3.226, c = 7.858 Å), and is 8.4 Å thick, with its lowest 57% of atoms held and Si outermost. In rev-vdW-DF2 it had the lowest surface energy of 19 endings of 9 low-index faces that aren't polar, each in its smallest cell, at chemical potentials midway between those of the film's equilibria with its two neighbouring solids.", "dft": "Plane-wave PAW DFT in our DFT code. Each adsorbed fragment and each step was calculated alone on a slab about 11 to 14 Å wide. Learned potentials proposed poses and paths, and rev-vdW-DF2 gave the structures and the adsorbates' harmonic vibrations. r²SCAN+rVV10, optB88-vdW and RPBE are single points on those. optB88-vdW is close kin to rev-vdW-DF2, so their agreement shows little. RPBE has no dispersion, and can leave a molecule unbound on those structures, which acts as a false barrier to its landing, so its kinetics means little for bulky precursors.", "network": "The steps were listed by rule: the loss of each ligand, the scissions of small fragments, chosen transfers of H and of ligands, and the ways to volatile products. A step outside that list may be faster. A metal complex or silane that any of our cycles doses is taken only in the pose in which it lands, even where a step makes it on the face. Some have a form that is lower by 0.2 to about 2 eV, so such a step can be far too slow.", "rates": "Harmonic transition-state theory, on the adsorbates' own modes less a saddle's lowest, with those under 50 cm⁻¹ raised to that, and ideal gases with their full entropy. There's no tunnelling, and equivalent paths count once. Diffusion and a molecule's landing in its adsorbed state are assumed to have no barrier. An atom joins or leaves a solid, with no barrier, as a bare adatom. On a flat face a lone one usually lies well above the solid, so the last ligand may leave more easily at a real step or island. A metal atom can also do so with one of the face's O, as at a kink, and in a further run with one halogen. Either can give etching, which may or may not be real. Where DFT's layers of a compound film's own elements, or of Al or Zn, gather into islands, atoms also pass straight between those and the solids, which can speed etching as well as growth, though a step's values are a lone adatom's. Other atoms first have to leave theirs.", "simulation": "Our own mean-field rate equations, with 15 sites a nm² and nothing fitted to measurements, ran from the clean face for up to 100 cycles. Residues can go on building up for thousands, so even a growth that isn't marked as still changing may later fall, or stop. By-products never return, one with a metal, Si or B but no C or H leaves no faster than its vapour pressure in that functional allows (where it isn't also a reactant, and the calculated solids and 100 Pa of O2 can make it up; RPBE's is often many powers of ten above the others', and can give false etching), and the face keeps its structure. In a cycle, residues stay on top and block the face, and a solid that their chemical potentials favour is only noted. The precursor was also run by itself, on the steps that all its cycles on this face share, and once more with its metal's carbides, nitrides, oxides and phosphides free to grow and one atomic layer of the film within reach. Any carbon of its own can also become graphite, with no barrier, in a third such run, and in no other. In those three its own O, and its N except on a nitride, are crowded as its other fragments are. No other solid has a surface of its own, so the model can miss the growth of an oxide that ends a real window. The cycles ended sooner only where they repeated exactly, or were very slow to integrate. Any others are marked as still changing if their deposit varied by over 5% plus 0.005 atoms a nm² in the last 30, unless they swing. A swing's mean can depend on the time steps. The metal and each calculated compound of the film's two elements can grow, with no barrier to nucleation or to mixing, though a bare metal atom reaches a compound only through its pure solid, and one atomic layer of the earlier film can react in each cycle, or in the whole of a reactant's run by itself. Many windows rest on that depth. Si or B that nothing takes up stays adsorbed, so its dose limits itself by assumption. Bare foreign adatoms that are under 1e-20 a site name no solid, unless the face also holds islands of them, or bare carbon chains.", "crowding": "A fragment's binding weakens as in DFT's layers of it, or of one with the same two or more atoms other than H, and steeply beyond the densest, which a small cell can make too sharp for a large ligand. Any other, and NH3, is raised by the layer's spreading pressure times its van der Waals footprint, and if it's volatile by at most its binding. Any attraction in DFT's layers is left out, unless single atoms gather into islands. A gas with a calculated vapour pressure counts as volatile above 1e-4 Pa, a sharp switch that can itself start or stop the growth. Only this cycle's own layers lend their curves, so another cycle on this face may crowd the same fragment differently. A molecule that may lie on top of the layer takes almost no room, so one that evaporates slowly can pile up past a layer. A metal complex's saddle is raised as its reactants are, and any other by the mean of its two sides. There are no hydrogen bonds between unlike species, so NH3 and H2O are hindered too much. In 5678 of our rev-vdW-DF2 calculations of a fragment or a saddle in a layer of another, made after this rule was chosen, the mean rise was 0.52 eV, and 0.80 eV by this rule, whose mean error was 0.50 eV (77% of the rises' mean size). 40% of those layers were of O, CO, Cl or F, and 75% on pure metals. A full layer can jam, since a step's products need their whole size in it, which can give a false lack of growth. Growth can be very sensitive to those sizes: making one residue 7% smaller cut one cycle's a hundredfold, and giving fragments that differ only in H their own sizes, in place of one, moved some onsets by over 200 K, in several functionals alike. The model also assumes that H crowds only H, that bare metal atoms crowd only each other, that a co-reactant's own O, N, halogen, Si, B, Al or Zn species crowd only each other (but for O beside a halide or oxide precursor), and that all the rest crowd each other. In DFT's layers those groups do crowd each other. The assumption stands in for a real layer's defects and for reactions on top of it, so the groups' amounts can add up to more than a real face holds. One further run has a single group."}, "checks_against_measurements": ["This model missed our pass mark against published processes (70% of each outcome right, and temperatures within 50 K, better than guessing their median and 75% in order). So did an earlier version, whose cases guided its changes. It ran at its own doses, on flat faces, and is fitted to no case, but wasn't built blind to any. Growth counted, self-limited or not, at any temperature that the paper tried, unless one foreign solid stayed favoured. The figures are rev-vdW-DF2's. Its new cases are too few for a pass. Of 6 processes that grew the metal, it grew it in 3, but all of those are just old cases with one more dose. In 6 that grew an oxide or a nitride, it grew no metal, but nothing else either. For 7 precursors, its temperatures of decomposition were a mean 219 K from the published ones (42% of the absolute temperature; +162 K with its sign), or 120 K (23%; +40 K) if their carbon can become graphite, against 85 K for guessing their median. Many of the published ones are only upper bounds, and one is disputed. On the old cases, which are no test of the changes, it grew the metal in 19 of the 24 that did (RPBE in 4, and rev-vdW-DF2 in 2 if every adsorbate crowds every other), and wrongly in 3 of the 11 that didn't. It was off by 78 K (16%; +58 K) in 18 lowest reported temperatures of growth, against 47 K for guessing, and by 267 K (50%; +255 K) in 8 of decomposition, or 126 K (24%; +37 K) with graphite, against 86 K. Temperatures outside 50 to 650 °C count as those ends, and without graphite 9 of the 15 precursors didn't decompose below 650 °C. Most of the processes that grew the metal burn the ligands of Ru, Rh or Ir, and none confirms the model's growth from a chloride, or of a silicide or an aluminide.", "Against the tabulated enthalpies of 26 whole reactions of 12 precursors (halides, carbonyls and RuO₄), for each molecule of precursor, the mean absolute error was 1.57 eV (47% of the mean size) in rev-vdW-DF2, 1.59 (47%) in r²SCAN+rVV10, 1.94 (57%) in optB88-vdW and 1.76 (52%) in RPBE. Every one was too far uphill in every method, so the methods' spread doesn't show this error. VASP repeated three of them in all but RPBE, and was a further 0.05 to 0.36 eV uphill (2% to 13% of the error). In rev-vdW-DF2, 93 differences between them of over 0.3 eV (5.1 on average) were 15% off, and 95% had the right sign. So rev-vdW-DF2 missed our pass mark (0.5 eV and 15%). For 3 that burn two precursors' ligands, the mean absolute error was 5.53 eV (8.9% of the mean size) in rev-vdW-DF2, 4.46 (7.1%) in r²SCAN+rVV10, 5.67 (9.1%) in optB88-vdW and 4.88 (7.8%) in RPBE. So rev-vdW-DF2 missed our pass mark (the same).", "Against 15 barriers of small molecules on Ru, Rh, Ir and NiAl, derived from measurements (three are those of functionals that match molecular beams, one of them RPBE), the mean absolute error was 0.41 eV (46% of the mean size) in rev-vdW-DF2, 0.50 (55%) in r²SCAN+rVV10, 0.35 (39%) in optB88-vdW and 0.16 (18%) in RPBE. On average rev-vdW-DF2 put the 7 from the gas 0.56 eV (77%) too low, the 5 splittings on the surface 0.29 eV (31%) too low and the 3 recombinations 0.28 eV (22%) too high. In rev-vdW-DF2, 29 differences between them of over 0.2 eV (0.87 on average) were 58% off, and 86% had the right sign. So rev-vdW-DF2 missed our pass mark (0.2 eV and 25%, with differences under 50% off and 85% right in sign). RPBE met it. Trends between faces are barely tested. No measured case had a halogen, a precursor or a large ligand, or was on Mo or a silicide.", "Against 9 binding energies of H, O and small molecules on Ru, Rh and Ir, derived from measurements, the mean absolute error was 0.33 eV (29% of the mean size) in rev-vdW-DF2, 0.49 (43%) in r²SCAN+rVV10, 0.33 (29%) in optB88-vdW and 0.29 (25%) in RPBE. In rev-vdW-DF2, all of them were too strong. RPBE's error is mostly that of NH₃ and two alkanes, which it binds too weakly or not at all. In rev-vdW-DF2, 7 differences between them of over 0.2 eV (0.61 on average) were 25% off, and 100% had the right sign. So rev-vdW-DF2 missed our pass mark (0.2 eV and 25%, with differences under 50% off and 85% right in sign). Trends between faces are barely tested. No measured case had a halogen, a precursor or a large ligand, or was on Mo or a compound."], "this_network": {"fragments": 50, "steps": {"with a saddle": 63, "with no saddle on their lowest proposed path": 4, "with an estimated top": 2, "dropped, since a fragment of theirs falls apart by itself": 2}, "layers": 9}, "how_steps_are_given": "Each functional's list is the reaction energy and the barrier (electronic, in eV), and log10 of the rate constant per second at 200, 300 and 400 °C. All are for the bare face, and count from reactants that lie apart, so crowding changes them. A rate is the constant times each reactant's coverage, and a landing's is for one site at its dose's pressure. The bonds and the prefactor are rev-vdW-DF2's, and the prefactor goes with the electronic barrier at 300 °C. The lists of fastest steps rank only scissions, chosen transfers and desorption, and not additions or most other reverse steps, which may be faster.", "cycle": {"simulation": "rev-vdW-DF2's at 400 °C", "outcome": "self-limited growth, off the film's composition", "its last cycle's balance for each W atom, to two figures, without traces but with side reactions, which an endless supply of gas can make huge": "2.1 WF6(g) + 0.86 SiCl4(g) + 3.5 H2(g) → W(s) + 1.1 WF5(g) + 0.84 SiF4(g) + 3.4 HCl(g) + 3.6 HF(g)", "route": "One closed route along that cycle's net flows, for one unit of W. Others run beside it, so its net reaction needn't be the balance. On balance this route takes up no SiCl4.", "net": {"reaction": "WF6(g) + 3 H2(g) → W(s) + 6 HF(g)", "electronic energy, and free energy at 200, 300 and 400 °C with each gas at 1 bar, in eV": {"rev-vdW-DF2": [2.76, 1.55, 1.22, 0.9], "r²SCAN+rVV10": [2.93, 1.72, 1.39, 1.07], "optB88-vdW": [3.24, 2.03, 1.7, 1.38], "RPBE": [2.48, 1.27, 0.95, 0.62]}, "agreement": "The functionals agree on the sign at 300 °C, where they differ by up to 0.75 eV, or 57% of its mean size.", "by_other_methods": {"about": "Enthalpy at 298 K, partly from measurement. The gases and the solid's free atoms are in each method, in Gaussians, with rev-vdW-DF2's vibrations. The atoms condense by their elements' measured enthalpies of sublimation (CRC Handbook, 2000), and a compound forms from its elements in rev-vdW-DF2. It has no spin–orbit coupling, whose lowering of a heavy atom would put deposition further downhill. No rate or simulation uses it. Against the tabulated enthalpies of 12 reductions of gaseous halides and oxides by H₂, the mean absolute error was 0.46 eV (20% of the mean size) in ωB97M-V, 0.55 (23%) in ωB97M(2) and 0.35 (15%) in CCSD(T). So ωB97M-V missed our pass mark (0.5 eV and 15%). On the 26 reactions by which the slabs' methods were checked, the mean absolute error was 0.72 eV (21% of the mean size) in ωB97M-V, 0.85 (25%) in ωB97M(2) and 0.32 (9.4%) in CCSD(T). On the 3 that burn ligands, the mean absolute error was 1.68 eV (2.7% of the mean size) in ωB97M-V, 1.68 (2.7%) in ωB97M(2) and 0.32 (2.1%) in CCSD(T) (on the 1 that gave a value). No scored case had Rh or Ir.", "enthalpy_at_25_°C_eV": {"CCSD(T)": 1.75, "ωB97M-V": 1.78, "ωB97M(2)": 2.2}}}, "doses": [{"dose": "WF6", "sum": "WF6(g) → W(s) + 6 F*", "steps": [{"step": "WF6(g) → WF6*", "rev-vdW-DF2": [-0.97, 0.0, 3.7, 3.6, 3.6], "r²SCAN+rVV10": [-1.44, 0.0, 3.7, 3.6, 3.6], "optB88-vdW": [-1.13, 0.0, 3.7, 3.6, 3.6], "RPBE": [-0.26, 0.0, 3.7, 3.4, 3.3]}, {"step": "WF6* → WF5* + F*", "rev-vdW-DF2": [-1.27, 0.08, 10.7, 10.9, 11.0], "r²SCAN+rVV10": [-1.25, 0.08, 10.7, 10.9, 11.0], "optB88-vdW": [-1.22, 0.11, 10.4, 10.6, 10.8], "RPBE": [-1.07, 0.29, 8.6, 9.1, 9.5], "bonds_at_the_saddle": "W–F 2.27 Å", "log10_prefactor": 11.6}, {"step": "WF5* → WF4* + F*", "note": "In DFT further bonds parted beyond its top.", "rev-vdW-DF2": [-0.78, 0.06, 12.2, 12.3, 12.4], "r²SCAN+rVV10": [-0.75, 0.11, 11.7, 11.9, 12.0], "optB88-vdW": [-0.77, 0.06, 12.2, 12.3, 12.4], "RPBE": [-0.89, 0.11, 11.7, 11.9, 12.0], "bonds_at_the_saddle": "W–F 2.63 Å", "log10_prefactor": 12.8}, {"step": "WF4* → WF3* + F*", "note": "Its lowest proposed path had no saddle. Any further barrier is the height of a pose on that path over the lowest one.", "rev-vdW-DF2": [-1.21, 0.0, 13.0, 13.1, 13.1], "r²SCAN+rVV10": [-1.41, 0.0, 13.0, 13.1, 13.1], "optB88-vdW": [-1.09, 0.0, 13.0, 13.1, 13.1], "RPBE": [-1.09, 0.0, 13.0, 13.1, 13.1], "log10_prefactor": 13.1}, {"step": "WF3* → WF2* + F*", "note": "In DFT further bonds parted beyond its top.", "rev-vdW-DF2": [-1.34, 0.03, 12.5, 12.5, 12.6], "r²SCAN+rVV10": [-1.37, 0.07, 12.1, 12.2, 12.3], "optB88-vdW": [-1.34, 0.02, 12.6, 12.6, 12.7], "RPBE": [-1.55, 0.0, 12.8, 12.8, 12.8], "bonds_at_the_saddle": "W–F 2.59 Å", "log10_prefactor": 12.8}, {"step": "WF2* → WF* + F*", "rev-vdW-DF2": [-1.3, 0.04, 11.9, 12.0, 12.0], "r²SCAN+rVV10": [-1.45, 0.03, 11.9, 12.0, 12.0], "optB88-vdW": [-1.3, 0.04, 11.8, 11.9, 12.0], "RPBE": [-1.38, 0.05, 11.8, 11.9, 11.9], "bonds_at_the_saddle": "W–F 2.00 Å", "log10_prefactor": 12.3}, {"step": "WF* → W* + F*", "rev-vdW-DF2": [0.49, 1.04, 1.4, 3.3, 4.7], "r²SCAN+rVV10": [0.5, 1.09, 0.9, 2.9, 4.3], "optB88-vdW": [0.48, 1.05, 1.3, 3.3, 4.6], "RPBE": [0.56, 1.16, 0.1, 2.3, 3.8], "bonds_at_the_saddle": "W–F 2.10 Å", "log10_prefactor": 12.5}, {"step": "W* → W(s)", "reaction_energy_eV": {"rev-vdW-DF2": -1.45, "r²SCAN+rVV10": -1.53, "optB88-vdW": -1.44, "RPBE": -1.31}}]}, {"dose": "H2", "sum": "3 H2(g) + 6 F* → 6 HF(g)", "steps": [{"step": "H2(g) → H2*", "times": "3", "rev-vdW-DF2": [-0.06, 0.0, 5.8, 5.7, 5.7], "r²SCAN+rVV10": [-0.06, 0.0, 5.8, 5.7, 5.7], "optB88-vdW": [-0.08, 0.0, 5.8, 5.7, 5.7], "RPBE": [0.02, 0.02, 5.8, 5.7, 5.7]}, {"step": "H2* → 2 H*", "times": "3", "rev-vdW-DF2": [-1.08, 0.65, 3.4, 4.4, 5.1], "r²SCAN+rVV10": [-1.31, 0.6, 3.8, 4.8, 5.4], "optB88-vdW": [-1.08, 0.72, 2.7, 3.8, 4.6], "RPBE": [-1.06, 0.73, 2.5, 3.7, 4.5], "bonds_at_the_saddle": "H–H 0.95 Å", "log10_prefactor": 10.1}, {"step": "F* + H* → HF*", "times": "6", "rev-vdW-DF2": [2.08, 2.42, -11.9, -7.5, -4.4], "r²SCAN+rVV10": [2.32, 2.61, -13.9, -9.2, -5.9], "optB88-vdW": [2.15, 2.53, -13.1, -8.5, -5.2], "RPBE": [2.02, 2.51, -12.9, -8.4, -5.1], "bonds_at_the_saddle": "F–H 1.14 Å", "log10_prefactor": 13.7}, {"step": "HF* → HF(g)", "times": "6", "rev-vdW-DF2": [0.26, 0.26, 11.5, 11.8, 12.1], "r²SCAN+rVV10": [0.3, 0.3, 11.0, 11.4, 11.7], "optB88-vdW": [0.27, 0.27, 11.3, 11.7, 11.9], "RPBE": [0.08, 0.08, 13.0, 13.1, 13.1], "log10_prefactor": 14.1}]}]}, "competing_reactions": {"fastest_steps_of_each_reactant_and_ligand": {"WF6*": [{"step": "WF6* → WF5* + F*", "values": "as above"}, {"step": "WF6* → WF6(g)", "rev-vdW-DF2": [0.97, 0.97, 5.4, 7.1, 8.2], "r²SCAN+rVV10": [1.44, 1.44, 0.4, 3.0, 4.7], "optB88-vdW": [1.13, 1.13, 3.7, 5.7, 7.0], "RPBE": [0.26, 0.26, 13.0, 13.1, 13.1], "log10_prefactor": 15.6}, {"step": "WF6* + Si* → WF5* + SiF*", "note": "Its top is the highest of several saddles.", "rev-vdW-DF2": [-0.63, 1.01, 1.6, 3.5, 4.8], "r²SCAN+rVV10": [-0.65, 1.36, -2.0, 0.5, 2.3], "optB88-vdW": [-0.57, 1.02, 1.5, 3.4, 4.8], "RPBE": [-0.4, 0.99, 1.9, 3.7, 5.0], "bonds_at_the_saddle": "W–F 1.91 Å, F–Si 3.31 Å", "log10_prefactor": 12.4}], "SiCl4*": [{"step": "SiCl4* → SiCl4(g)", "rev-vdW-DF2": [0.41, 0.41, 11.9, 12.5, 12.9], "r²SCAN+rVV10": [0.43, 0.43, 11.8, 12.4, 12.7], "optB88-vdW": [0.52, 0.52, 10.8, 11.6, 12.1], "RPBE": [-0.23, 0.0, 13.0, 13.1, 13.1], "log10_prefactor": 16.1}, {"step": "SiCl4* → SiCl3* + Cl*", "rev-vdW-DF2": [-1.52, 0.43, 7.7, 8.5, 9.1], "r²SCAN+rVV10": [-1.64, 0.55, 6.5, 7.5, 8.2], "optB88-vdW": [-1.52, 0.43, 7.7, 8.5, 9.1], "RPBE": [-1.43, 0.76, 4.2, 5.6, 6.6], "bonds_at_the_saddle": "Cl–Si 2.20 Å", "log10_prefactor": 12.3}], "H2*": [{"step": "H2* → H2(g)", "rev-vdW-DF2": [0.06, 0.06, 11.3, 11.2, 11.2], "r²SCAN+rVV10": [0.06, 0.06, 11.4, 11.3, 11.2], "optB88-vdW": [0.08, 0.08, 11.1, 11.1, 11.1], "RPBE": [-0.02, 0.0, 12.2, 12.0, 11.8], "log10_prefactor": 11.8}, {"step": "H2* → 2 H*", "values": "as above"}, {"step": "H2* + F* → HF* + H*", "rev-vdW-DF2": [1.0, 1.69, -8.5, -5.4, -3.3], "r²SCAN+rVV10": [1.0, 1.73, -8.9, -5.8, -3.6], "optB88-vdW": [1.06, 1.78, -9.3, -6.2, -3.9], "RPBE": [0.96, 1.82, -9.8, -6.5, -4.2], "bonds_at_the_saddle": "H–H 0.98 Å, H–F 1.24 Å", "log10_prefactor": 9.5}]}, "the_precursor_alone": {"about": "One dose and purge of the precursor on the clean face at 400 °C, in rev-vdW-DF2's simulation.", "gases_given_off_less_taken_up_per_nm2": {"WF6(g)": -7.7, "SiF4(g)": 5.5, "SiF2(g)": 4.5, "WF5(g)": 0.24}, "left_on_each_nm2": {"F*": 14}, "one_of_its_routes": "WF6(g) → W(s) + 6 F*", "steps": [{"step": "WF6(g) → WF6*", "values": "as above"}, {"step": "WF6* → WF5* + F*", "values": "as above"}, {"step": "WF5* → WF4* + F*", "values": "as above"}, {"step": "WF4* → WF3* + F*", "values": "as above"}, {"step": "WF3* → WF2* + F*", "values": "as above"}, {"step": "WF2* → WF* + F*", "values": "as above"}, {"step": "WF* → W* + F*", "values": "as above"}, {"step": "W* → W(s)", "values": "as above"}]}, "by_thermodynamics": {"about": "Each reactant's most favourable overall reaction by itself or with the film, whatever its rate, among the calculated solids and this network's gases, by rev-vdW-DF2's free energy at 300 °C.", "WF6": {"reaction": "3/4 WSi2(s) + WF6(g) → 7/4 W(s) + 3/2 SiF4(g)", "electronic energy, and free energy at 200, 300 and 400 °C with each gas at 1 bar, in eV": {"rev-vdW-DF2": [-3.95, -4.28, -4.35, -4.42], "r²SCAN+rVV10": [-4.36, -4.69, -4.76, -4.83], "optB88-vdW": [-4.1, -4.43, -4.5, -4.57], "RPBE": [-3.77, -4.1, -4.17, -4.24]}, "agreement": "The functionals agree on the sign at 300 °C, where they differ by up to 0.59 eV, or 13% of its mean size."}, "SiCl4": "none", "H2": "none"}, "decomposition_in_the_gas": {"method": "Single points in Gaussian bases in our DFT code, on PBE0-D3(BJ) structures, for the single steps that a search with the learned potential OrbMol-v2 found likeliest. Saddles have transition-state theory's rates, and bonds that break without one a ceiling, from rejoining at every collision. The rates are for 10 Pa of the vapour in 100 Pa of N2, and are forward ones alone, so less is lost where the products rejoin. Surfaces, chains and routes of several steps aren't counted, and can be far faster. Against 5 measured rates of silanes' and aluminium alkyls' eliminations at high pressure, the rates were off by a mean factor of 18.1 in ωB97M-V, 19.8 in PBE0-D3(BJ) and 86.0 in r²SCAN-D4. As free-energy barriers, in ωB97M-V, 8 differences between them of over 0.2 eV (0.68 on average) were 29% off, and 100% had the right sign. So ωB97M-V missed our pass mark (tenfold, with differences under 50% off and 85% right in sign). No transition metal's rate was checked, nor the slowing at low pressure. These rates aren't in the simulation.", "WF6": {"fastest_at_400_°C": "WF6 → WF5 + F", "log10 of a ceiling on the calculated channels' forward rate per second at 200, 300 and 400 °C": {"ωB97M-V": [-33.5, -24.4, -18.0], "PBE0-D3(BJ)": [-33.9, -24.7, -18.2], "r²SCAN-D4": [-38.8, -28.7, -21.6], "ωB97M(2)": [-34.9, -25.5, -18.9], "CCSD(T)": [-35.2, -25.7, -19.1]}}, "SiCl4": {"fastest_at_400_°C": "SiCl4 → SiCl3 + Cl", "log10 of a ceiling on the calculated channels' forward rate per second at 200, 300 and 400 °C": {"ωB97M-V": [-33.7, -25.2, -19.3], "PBE0-D3(BJ)": [-31.8, -23.6, -18.0], "r²SCAN-D4": [-31.6, -23.5, -17.9], "ωB97M(2)": [-33.3, -24.9, -19.1], "CCSD(T)": [-32.7, -24.4, -18.6]}}, "H2": {"fastest_at_400_°C": "H2 → 2 H", "log10 of a ceiling on the calculated channels' forward rate per second at 200, 300 and 400 °C": {"ωB97M-V": [-39.8, -31.6, -25.8], "PBE0-D3(BJ)": [-38.0, -30.1, -24.5], "r²SCAN-D4": [-39.4, -31.3, -25.6], "ωB97M(2)": [-39.8, -31.6, -25.8], "CCSD(T)": [-40.2, -31.9, -26.1]}}}}, "simulated_growth": {"about": "Simulated every 25 °C. Growth is the metal's atoms a nm² in the last cycle, and counts from 0.15. It's unlimited, as in chemical vapour deposition, if it's over 30 or if a dose of the precursor by itself still deposits over a quarter as much after 200 to 1,900 s of it, on the shared steps, which lack any traps or routes that this cycle's add. That deposit may then still be changing, by tenfold or more. What one reactant deposits otherwise is named at about that share, and etching is a net loss of the metal. Such rates assume an endless supply of gas. Self-limited growth needn't be saturated, since the cycle may clear the residues that stop a reactant by itself. A window is where growth is self-limited, the metal's share of the deposit is within 9 at.% of the film's, the precursor doesn't go on depositing with its residues, and no foreign solid is named. One is named only if it's favoured at the end of every dose (in unlimited growth, of the precursor's), among the elements and the incomplete set of compounds, nearly all binary, that were calculated. The face also has to hold over one atom a nm² of each of its foreign elements, even if only in whole ligands, so a solid may be favoured within a window too. Of several, the one that gains most for each of its atoms is named, though another may be more stable. All four functionals put every checked deposition from a halide, a carbonyl or RuO4 too far uphill, by about half of its enthalpy's mean size, so a lack of growth, or etching, may be false even where they agree.", "doubt": "Near or below the simulated amounts of F*, DFT's layers rebuild the face or react, so their saturation is unsure, and a real face may go on reacting.", "rev-vdW-DF2": {"outcomes": {"50 to 375 °C": "no growth of WSi2", "400 to 525 °C": "self-limited growth, off the film's composition", "550 °C": "no growth of WSi2", "575 to 650 °C": "etching"}, "°C": [100, 150, 200, 250, 300, 350, 400], "W in a cycle": [0, 0.0094, 0.006, 0, 0, 0.025, 0.15], "Si in a cycle": [0, -0.015, 0, 0, 0, 0, 0], "W from the precursor alone": [0.0092, 0.019, 0.029, 0.0075, 0, 0, -0.0064], "earlier_cycles_that_did_grow_where_the_last_doesn't,_if_ten_or_more": {"200 °C": 25, "225 °C": 10, "250 °C": 11}, "at_375_°C_where_the_cycles_give_no_growth": {"left_on_each_nm2": {"F*": 16, "Cl*": 4.6, "H*": 0.45}, "most_limiting_step": "F* + H* → HF*, in the dose and purge of H2. Its barrier on the bare face is 2.42 eV. Made ten times faster both ways, it raises the growth a few cycles later from 0.067 to 0.33, the most of 24 tried that pile up no residue. Over the last 20 of 200 more cycles the mean growth is 0.33 with that haste, and 0.067 without."}}, "r²SCAN+rVV10": {"outcomes": {"50 to 450 °C": "no growth of WSi2", "475 to 650 °C": "self-limited growth, off the film's composition"}, "°C": [100, 150, 200, 250, 300, 350, 400], "W in a cycle": [0, 0, 0.016, 0, 0, 0, 0], "Si in a cycle": [0, -0.0079, -0.025, 0, 0, 0, 0], "W from the precursor alone": [0.013, 0, 0.0054, 0.021, 0, 0, 0], "still_changing_in_the_last_cycle": "225 °C", "earlier_cycles_that_did_grow_where_the_last_doesn't,_if_ten_or_more": {"250 °C": 23}, "at_400_°C_where_the_cycles_give_no_growth": {"left_on_each_nm2": {"F*": 17, "Cl*": 4.5, "H*": 1.1}, "most_limiting_step": "F* + H* → HF*, in the dose and purge of H2. Its barrier on the bare face is 2.61 eV. Made ten times faster both ways, it raises the growth a few cycles later from 0.00025 to 0.083, the most of 30 tried that pile up no residue. Over the last 20 of 200 more cycles the mean growth is 0.083 with that haste, and 0.00025 without."}}, "optB88-vdW": {"outcomes": {"50 to 425 °C": "no growth of WSi2", "450 to 550 °C": "self-limited growth, off the film's composition", "575 to 650 °C": "etching"}, "°C": [100, 150, 200, 250, 300, 350, 400], "W in a cycle": [0, 0.026, 0.0078, 0, 0, 0, 0.037], "Si in a cycle": [0, -0.043, 0, 0, 0, 0, 0], "W from the precursor alone": [0.013, 0, 0, 0.0078, 0, 0, 0], "still_changing_in_the_last_cycle": "150 °C", "earlier_cycles_that_did_grow_where_the_last_doesn't,_if_ten_or_more": {"175 °C": 15, "200 °C": 21}, "at_400_°C_where_the_cycles_give_no_growth": {"left_on_each_nm2": {"F*": 17, "Cl*": 4.7, "H*": 0.48}, "most_limiting_step": "Cl* + H* → HCl*, in the dose and purge of H2. Its barrier on the bare face is 2.12 eV. Made ten times faster both ways, it raises the growth a few cycles later from 0.037 to 0.21, the most of 25 tried that pile up no residue. Over the last 20 of 200 more cycles the mean growth is 0.21 with that haste, and 0.037 without."}}, "RPBE": {"outcomes": {"50 to 650 °C": "no growth of WSi2"}, "°C": [100, 150, 200, 250, 300, 350, 400], "W in a cycle": [0, 0, 0, 0.017, 0.041, 0, 0], "Si in a cycle": [0, 0, -0.013, -0.054, -0.12, 0, 0], "W from the precursor alone": [0, 0, 0, 0.011, 0, 0, 0], "still_changing_in_the_last_cycle": "300 °C", "earlier_cycles_that_did_grow_where_the_last_doesn't,_if_ten_or_more": {"350 °C": 33, "375 °C": 26, "400 °C": 19}, "at_400_°C_where_the_cycles_give_no_growth": {"left_on_each_nm2": {"F*": 4.9, "H*": 0.42}, "most_limiting_step": "WF5* → WF4* + F*, in the dose and purge of WF6. Its barrier on the bare face is 0.11 eV. Made ten times faster both ways, it raises the growth a few cycles later from 0.001 to 0.0031, the most of 19 tried that pile up no residue. Over the last 20 of 200 more cycles the mean growth is 0.0031 with that haste, and 0.001 without."}}, "rev-vdW-DF2, if every adsorbate crowds every other": {"50 to 475 °C": "no growth of WSi2", "500 to 650 °C": "etching"}, "rev-vdW-DF2, if a metal atom can join or leave the film with one halogen, as at a kink": {"50 to 375 °C": "no growth of WSi2", "400 to 525 °C": "self-limited growth, off the film's composition", "550 °C": "no growth of WSi2", "575 to 650 °C": "etching"}}, "one_simulated_cycle": {"about": "Cycle 14 of rev-vdW-DF2's simulation at 400 °C, on each nm². Only the largest amounts are given.", "doses": [{"dose": "WF6", "gases_given_off_less_taken_up": {"WF6(g)": -0.35, "WF5(g)": 0.16, "H2(g)": 0.042, "HF(g)": 0.019, "HCl(g)": 0.013}, "left_after_its_purge": {"F*": 17, "Cl*": 4.3, "H*": 0.075}, "change_in_solids": {"W(s)": 0.19}}, {"dose": "SiCl4", "gases_given_off_less_taken_up": {"SiCl4(g)": -0.13, "SiF4(g)": 0.13, "HCl(g)": 0.02, "WF6(g)": 0.02, "HF(g)": 0.013, "H2(g)": 0.011}, "left_after_its_purge": {"F*": 16, "Cl*": 4.8}, "change_in_solids": {"W(s)": -0.022}}, {"dose": "H2", "gases_given_off_less_taken_up": {"H2(g)": -0.6, "HF(g)": 0.53, "HCl(g)": 0.49, "WF6(g)": 0.018}, "left_after_its_purge": {"F*": 15, "Cl*": 4.3, "H*": 0.19}, "change_in_solids": {}}]}, "simulated_window_up_to_400_°C": {"rev-vdW-DF2": "none", "r²SCAN+rVV10": "none", "optB88-vdW": "none", "RPBE": "none", "agreement": "No functional has one.", "rev-vdW-DF2, if every adsorbate crowds every other": "none", "rev-vdW-DF2, if a metal atom can join or leave the film with one halogen, as at a kink": "none", "self-limited growth, without the window's other conditions": {"rev-vdW-DF2": "400 °C", "r²SCAN+rVV10": "none", "optB88-vdW": "none", "RPBE": "none"}}}